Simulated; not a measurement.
{"formula": "AmMgH4", "space_group": "Cmc2_1", "property": "orbital make-up of the electronic states", "method": {"name": "r²SCAN, with Löwdin's projections of the states", "program": "our DFT code", "known_error": "In our tests on 61 crystals, our DFT code and VASP agreed within 0.05 eV on a centre and 1 point on a share nine times in ten, but another choice of orbitals often changes a share by 10 to 60% of itself, and typically moves a centre by 0.1 eV, or by 0.3 for an early metal's d and 0.7 for a metal's p."}, "notes": ["Our DFT code projects the states on free atoms' orbitals, made orthogonal by Löwdin's method, and our own script averages over energy, so counts and shares are approximate.", "A shell's centre is the mean energy of the middle 80% of its filled states, over all its element's atoms, and its marks are the means around their 10% and 90% points. Its count includes its share of the bonds, so a formally empty shell has one too.", "Energies are from the Fermi level, and states are counted down to −12 eV, or −17 for Am 6d. A shell may have gaps between its marks, so its centre is a mean and needn't be a level. Weight in a distant band can pull a mark far out, and the centre too.", "In reality the 5f states of Am are much changed by spin–orbit coupling and by correlation, which are left out, so their figures are only a rough guide.", "Densities of states are of both spins, and are converged to about 5%, except beside narrow peaks and in dips. Those at the Fermi level are averaged over about 0.1 eV, so beside a steep edge they take in its tail.", "The rest of the states lies in shells that aren't named, such as most elements' outer s, or in no orbital, as between the atoms. Most metals' empty p shells aren't projected on, so their neighbours' counts and shares take in part of that weight.", "The d shell of Am is wide enough to take in part of the neighbours' states, so its weight in the filled states and at the Fermi level can be too high.", "The remaining notes are on the crystal's structure and ground state.", "Nearly all the compounds of Am from which the hull is built are copies of like elements' compounds, so a missing competing phase is likelier than usual.", "A partly filled 5f shell has several states in r²SCAN, and a calculation can end in one that is up to 0.1 eV per atom above the lowest, with another gap and another ranking of the magnetic orders. In our tests, r²SCAN's volumes for metals with moments on americium ran from 4 to 15% too large. In our tests against measurement, r²SCAN bound trivalent americium too weakly, by about 0.8 eV for each Am atom, and tetravalent by 0.4. So it can make americium divalent where it really isn't.", "The ground state's moments on americium are the spins alone, without the orbital moments that spin–orbit coupling brings. In trivalent americium, the usual kind, the orbital moment cancels the spin, so americium may really have no moment.", "DFT can miss strong correlation in the 5f bands of americium, so the real states at the Fermi level may be quite different.", "r²SCAN can give a metal moments that are too large, or that the real one lacks, and can choose the wrong order."], "structure": {"cell": {"a": 3.78, "b": 12.804, "c": 5.604}, "sites": [["Am", "4a", 0, 0.1518, 0], ["Mg", "4a", 0, 0.4184, 0.0538], ["H", "4a", 0, 0.0549, 0.6211], ["H", "4a", 0, 0.2965, 0.2528], ["H", "4a", 0, 0.3314, 0.7782], ["H", "4a", 0, 0.4501, 0.4143]], "relaxed_in": "r²SCAN", "starting_structure": "a guess, made by putting other elements into another crystal's structure, with its cell estimated from like compounds, by learned potentials and a fit to DFT's volumes"}, "values": {"filled_shells": {"Am 6d": {"electrons_per_atom": 2.0, "centre_eV": -4.82, "lower_mark_eV": -6.9, "upper_mark_eV": -1.6}, "Am 5f": {"electrons_per_atom": 6.8, "centre_eV": -0.77, "lower_mark_eV": -1.2, "upper_mark_eV": -0.5}, "H 1s": {"electrons_per_atom": 1.3, "centre_eV": -5.1, "lower_mark_eV": -7.3, "upper_mark_eV": -3.7}}, "states_at_the_fermi_level_per_eV_per_atom": 0.074, "mean_states_per_eV_per_atom_in_ranges_from_the_fermi_level": {"−1.5 to 0 eV": 0.78, "−0.3 to 0 eV": 0.094, "0 to 0.3 eV": 0.072, "0 to 1.5 eV": 0.16}, "shares_at_the_fermi_level_percent": {"Am 5f": 56, "Am 6d": 28, "H 1s": 12, "the rest": 4}, "states_at_the_fermi_level_per_eV_per_atom_of_its_element": {"Am 6d": 0.13, "Am 5f": 0.25, "H 1s": 0.013}}, "ground_state": {"method": "r²SCAN", "program": "our DFT code", "energy_above_hull_meV_per_atom": 4, "magnetic_order": "ferromagnetic"}, "notes_on_the_results": {"notes": ["Within 1.5 eV of the Fermi level the density of states, per eV and atom and averaged over about 0.1 eV, is highest (2.37) at −0.75 eV. It stays above half of that from −1.03 to −0.53 eV. Unaveraged, it is under 0.002, as in a gap or a very light band, from about −2.67 to −1.22 eV.", "The remaining notes are on the crystal's structure and ground state.", "Spin–orbit coupling takes the ground state's density of states at the Fermi level from 0.07 to 0.15 per eV per atom."]}, "run_times": {"this_property": ["Our DFT code, r²SCAN single point with density of states (12 atoms, 700 k-points, 3,888-point k-mesh for the density of states, spin-polarised): 3.6 min on 16 vCPUs (Intel Xeon)."]}}